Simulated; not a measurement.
{"formula": "BeSn2Br6", "space_group": "C2/c", "property": "relaxed structure and formation energy", "method": {"name": "r²SCAN+rVV10", "program": "dft", "known_error": "On crystals of molecules or chains in our tests, it missed measured formation enthalpies by 0.07 eV per atom and volumes by 3% on average. Its competing phases and elements may have used any of our builds. Put on one zero, their energies agreed within 0.13 meV per atom in nine of ten, but about one magnetic run in fifty ended in another state."}, "notes": ["The values with spin–orbit coupling rest on a further run, with no atom moved. All the others leave it out.", "The hull is built from a list of measured and predicted phases of these elements, in the same method. Most of those were relaxed by a learned potential and then loosely by DFT, which in a few left the potential's cell as it was.", "A label such as Br1 counts that element's sites, in the structure's order.", "The formation energy is relative to hcp Be, grey Sn and solid Br₂.", "Our list of phases has no other structure of this formula, so none was compared.", "The gap of a halide in r²SCAN+rVV10 is typically 25 to 35% too narrow, by our tests."], "caution": "Some of these results are doubtful; see the notes after them.", "structure": {"cell": {"a": 16.694, "b": 8.866, "c": 10.607, "beta": 135.24}, "sites": [["Be", "4e", 0, 0.0956, 0.25], ["Sn", "8f", 0.1246, 0.3449, 0.7195], ["Br", "8f", 0.129, 0.2487, 0.4784], ["Br", "8f", 0.1013, 0.3487, 1.0291], ["Br", "8f", 0.1115, -0.0293, 0.2492]], "relaxed_in": "r²SCAN+rVV10", "before_relaxation": {"source": "a calculated one from the Alexandria database", "space_group": "C2/c", "cell": {"a": 16.732, "b": 9.885, "c": 11.417, "beta": 131.88}, "sites": [["Be", "4e", 0, 0.1169, 0.25], ["Sn", "8f", 0.1071, 0.2764, 0.7109], ["Br", "8f", 0.1059, 0.248, 0.457], ["Br", "8f", 0.1089, 0.3032, 0.9839], ["Br", "8f", 0.1102, 0.0015, 0.2422]]}}, "values": {"formation_energy_eV_per_atom": -0.88, "energy_above_hull_meV_per_atom": 54, "cohesive_energy_eV_per_atom": 3.07, "band_gap_eV": 3.2, "gap_is_direct": true, "least_direct_gap_eV": 3.2, "density_g_per_cm3": 4.36, "volume_Å3_per_atom": 30.71, "magnetic_order": "none", "formation_energy_with_spin_orbit_eV_per_atom": -0.871, "band_gap_with_spin_orbit_eV": 3.13, "least_direct_gap_with_spin_orbit_eV": 3.13, "dimensions_of_bonding": 1, "is_polar": false, "nearest_neighbours_Å": {"Be–Br": 2.17, "Sn–Br": 2.66}, "neighbours": {"Be": "4 Br (2 at 2.17 and 2 at 2.22 Å) [BeBr₄ tetrahedron, angles 98 to 119°]", "Sn": "4 Br (3 at 2.66 to 2.84 and 1 at 3.24 Å) [SnBr₄, all to one side, with angles of 76 to 156°; 1 more Br at 3.57 Å]", "Br1": "1 Be at 2.22 Å and 1 Sn at 2.75 Å", "Br2": "2 Sn at 2.66 and 3.24 Å (95° apart)", "Br3": "1 Be at 2.17 Å and 1 Sn at 2.84 Å"}, "lowest_mixture_of_other_formulas": [{"formula": "SnBr2", "space_group": "Pnma", "share_of_atoms": 0.667, "formation_energy_eV_per_atom": -0.832, "structure_is_from": "the Materials Project"}, {"formula": "BeBr2", "space_group": "Ibam", "share_of_atoms": 0.333, "formation_energy_eV_per_atom": -1.137, "structure_is_from": "the Materials Project"}], "energy_above_that_mixture_meV_per_atom": 54}, "notes_on_the_results": {"notes": ["DFT reaches this structure both by itself and after a learned potential has taken the relaxation's first steps. No distortion of lower symmetry was looked for, except any that an order of spins or orbitals brings, so the crystal may be unstable against one.", "The crystal's relaxation moved far from the starting structure.", "Through its 4 Br, Be shares corners with 4 Sn. Through its 4 Br, Sn shares an edge with 1 Sn, and corners with 2 Be.", "The strongest bonds, judged by their lengths, form chains, and the shortest contact between those is Sn–Br at 3.24 Å.", "No moments survive from a start with parallel spins.", "The band gap is direct, at Γ."]}, "run_times": {"relaxation_and_ground_state": ["The learned potential PET-MAD, first guess at the structure, which DFT may not use (18 atoms): 15 s on 4 vCPUs (Intel Xeon).", "r²SCAN+rVV10 single point, 2 runs (18 atoms, spin-polarised): 7 s (16 k-points) and 11 s (18 k-points) on 16 vCPUs.", "r²SCAN+rVV10 single point (18 atoms, 16 k-points): 18 s on 4 vCPUs (Intel Xeon).", "r²SCAN+rVV10 relaxation, 4 runs (18 atoms): from 11 s (16 k-points, 5 steps) to 18 s (2×2×2 k-mesh, 12 steps) on 16 vCPUs (Intel Xeon), summing to 59 s.", "r²SCAN+rVV10 single point with band energies, 2 runs (18 atoms, 18 k-points): 9 s (bands at 12 k-points) and 15 s (bands at 59 k-points) on 16 vCPUs (Intel Xeon).", "r²SCAN+rVV10+SOC single point with band energies (18 atoms, 16 k-points, bands at 12 k-points): 30 s on 16 vCPUs (Intel Xeon).", "Together these used 37 vCPU-minutes."]}}